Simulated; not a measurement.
{"formula": "FeP3O9", "space_group": "P-1", "property": "altermagnetism and spin splitting", "method": {"name": "r²SCAN+U (U = 2.5 eV on Fe)", "program": "dft", "known_error": "Its classing of a given order agreed with a second analysis for all 137 antiferromagnets in our tests, so it is as sure as the calculated order and structure."}, "notes": ["The remaining notes are on the crystal's structure and ground state.", "In our tests on oxides, the gap in r²SCAN with a U missed measured ones by 0.5 eV on average, and was about as often too wide as too narrow.", "r²SCAN+U can choose the wrong magnetic order, or give one to a crystal that really has none."], "caution": "The crystal's structure or ground state is in some doubt; see the notes after the results.", "values": {"is_altermagnet": false, "largest_spin_moment_within_a_sphere_μB": 4.02}, "structure": {"cell": {"a": 6.573, "b": 6.822, "c": 7.269, "alpha": 102.44, "beta": 92.68, "gamma": 93.59}, "sites": [["Fe", "2i", 0.1585, 0.0991, 0.3584], ["P", "2i", 0.1422, 0.2109, 0.9488], ["P", "2i", 0.3326, 0.4475, 0.7051], ["P", "2i", 0.3353, 0.8889, 0.7037], ["O", "2i", 0.0525, 0.8534, 0.1706], ["O", "2i", 0.1265, 0.2497, 0.1576], ["O", "2i", 0.1689, 0.9202, 0.563], ["O", "2i", 0.1746, 0.3416, 0.5526], ["O", "2i", 0.2514, 0.4036, 0.902], ["O", "2i", 0.2878, 0.6818, 0.7547], ["O", "2i", 0.3023, 0.0409, 0.8977], ["O", "2i", 0.4488, 0.0769, 0.3393], ["O", "2i", 0.452, 0.5862, 0.3129]], "relaxed_in": "r²SCAN+U (U = 2.5 eV on Fe)", "starting_structure": "a calculated one from the Alexandria database"}, "ground_state": {"method": "r²SCAN+U", "program": "dft", "energy_above_hull_meV_per_atom": 61, "magnetic_order": "antiferromagnetic"}, "notes_on_the_results": {"notes": ["In the calculated order, spins are opposed in all of the Fe–Fe pairs at 3.41 Å. The real crystal's pattern can be another.", "It isn't an altermagnet, since a translation takes one spin's atoms to the other's, which makes the two spins' bands the same at every k-point. None of the orders that were searched is one.", "The remaining notes are on the crystal's structure and ground state.", "The crystal lies 61 meV per atom above another structure of this formula, a measured one (COD 1520966) in space group Cc."]}}